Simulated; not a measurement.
{"formula": "Cs4AuICl2", "space_group": "I4/mmm", "property": "band gap", "method": {"name": "HSE06, without phonons or spin–orbit coupling, but for the values that name the coupling", "program": "dft", "known_error": "In our tests on 150 semiconductors to which it gave 1 to 4 eV, HSE06 missed the measured gap by 0.3 eV on average, and was up to about 1 eV too narrow in ionic ones."}, "notes": ["The change that spin–orbit coupling makes to the gap is from HSE06 made self-consistent with it.", "In our tests on 16 gaps under 4 eV, HSE06 with the coupling was 0.2 eV narrower than measured on average, and it can be 1 eV narrower in an ionic crystal.", "Coordinates of k are in the reciprocal axes of the conventional cell."], "values": {"band_gap_eV": 3.91, "gap_type": "direct", "valence_top_at": "zone-boundary point k = (0.5, 0.5, 0.5)", "conduction_bottom_at": "zone-boundary point k = (0.5, 0.5, 0.5)", "least_direct_gap_eV": 3.91, "band_gap_with_spin_orbit_eV": 3.68, "least_direct_gap_with_spin_orbit_eV": 3.68}, "structure": {"cell": {"a": 7.22, "c": 14.357}, "sites": [["Cs", "4c", 0, 0.5, 0], ["Cs", "4e", 0, 0, 0.2408], ["Au", "2a", 0, 0, 0], ["I", "2b", 0, 0, 0.5], ["Cl", "4d", 0, 0.5, 0.25]], "relaxed_in": "r²SCAN+rVV10", "starting_structure": "a calculated one from the Alexandria database"}, "ground_state": {"method": "r²SCAN+rVV10", "program": "dft", "energy_above_hull_meV_per_atom": 90, "band_gap_eV": 3.63, "band_gap_with_spin_orbit_eV": 3.37, "magnetic_order": "none"}, "run_times": {"this_property": ["HSE06 single point with band energies, 2 runs (8 atoms, 16 k-points): 5 s (bands at 1 k-point) and 6 s (bands at 2 k-points) on 16 vCPUs (AMD EPYC).", "HSE06+SOC single point with band energies (8 atoms, 16 k-points, bands at 1 k-point): 64 s on 16 vCPUs (Intel Xeon).", "Together these used 20 vCPU-minutes."]}}